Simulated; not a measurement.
{"formula": "Zn3Ga7", "space_group": "C2/m", "property": "orbital make-up of the electronic states", "method": {"name": "r²SCAN, with Löwdin's projections of the states", "program": "our DFT code", "known_error": "In our tests on 61 crystals, our DFT code and VASP agreed within 0.05 eV on a centre and 1 point on a share nine times in ten, but another choice of orbitals often changes a share by 10 to 60% of itself, and typically moves a centre by 0.1 eV, or by 0.3 for an early metal's d and 0.7 for a metal's p."}, "notes": ["Our DFT code projects the states on free atoms' orbitals, made orthogonal by Löwdin's method, and our own script averages over energy, so counts and shares are approximate.", "A shell's centre is the mean energy of the middle 80% of its filled states, over all its element's atoms, and its marks are the means around their 10% and 90% points. Its count includes its share of the bonds, so a formally empty shell has one too.", "In our tests against measurement (in arXiv:1505.05245 and arXiv:2007.11150), r²SCAN put the d states of Zn and Cd 1.6 to 3.2 eV too high.", "Energies are from the Fermi level, and states are counted down to −17 eV. A shell may have gaps between its marks, so its centre is a mean and needn't be a level. Weight in a distant band can pull a mark far out, and the centre too.", "Densities of states are of both spins, and are converged to about 5%, except beside narrow peaks and in dips. Those at the Fermi level are averaged over about 0.1 eV, so beside a steep edge they take in its tail.", "The rest of the states lies in shells that aren't named, such as most elements' outer s, or in no orbital, as between the atoms. Most metals' empty p shells aren't projected on, so their neighbours' counts and shares take in part of that weight."], "structure": {"cell": {"a": 8.087, "b": 5.09, "c": 8.608, "beta": 103.14}, "sites": [["Zn", "2a", 0, 0, 0], ["Zn", "4i", 0.1777, 0, 0.7941], ["Ga", "2c", 0, 0, 0.5], ["Ga", "4i", 0.1946, 0, 0.2946], ["Ga", "4i", 0.3877, 0, 0.6008], ["Ga", "4i", 0.3846, 0, 0.0874]], "relaxed_in": "r²SCAN", "starting_structure": "a calculated one from the Alexandria database"}, "values": {"filled_shells": {"Zn 3d": {"electrons_per_atom": 9.9, "centre_eV": -7.79, "lower_mark_eV": -8.3, "upper_mark_eV": -7.4}, "Ga 4s": {"electrons_per_atom": 1.3, "centre_eV": -5.81, "lower_mark_eV": -10.0, "upper_mark_eV": -1.4}, "Ga 4p": {"electrons_per_atom": 2.2, "centre_eV": -4.1, "lower_mark_eV": -9.0, "upper_mark_eV": -0.7}}, "states_at_the_fermi_level_per_eV_per_atom": 0.34, "mean_states_per_eV_per_atom_in_ranges_from_the_fermi_level": {"−1.5 to 0 eV": 0.34, "−0.3 to 0 eV": 0.36, "0 to 0.3 eV": 0.35, "0 to 1.5 eV": 0.35}, "shares_at_the_fermi_level_percent": {"Ga 4p": 66, "Ga 4s": 20, "Zn 3d": 1, "the rest": 14}, "states_at_the_fermi_level_per_eV_per_atom_of_its_element": {"Zn 3d": 0.011, "Ga 4s": 0.096, "Ga 4p": 0.32}}, "ground_state": {"method": "r²SCAN", "program": "our DFT code", "energy_above_hull_meV_per_atom": 125, "magnetic_order": "none"}, "notes_on_the_results": {"notes": ["Within 1.5 eV of the Fermi level the density of states, per eV and atom and averaged over about 0.1 eV, is highest (0.37) at +0.90 eV. Within 1.5 eV of the Fermi level it is lowest (0.31) at −0.80 eV."]}, "run_times": {"this_property": ["Our DFT code, r²SCAN single point with density of states (10 atoms, 320 k-points, 1,800-point k-mesh for the density of states): 18 s on 16 vCPUs (AMD EPYC)."]}}